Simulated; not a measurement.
{"formula": "Ga2O3", "space_group": "C2/m", "property": "point defect", "of": {"defect": "Pb on Ga's site", "site": ["Ga", "4i", 0.3413, 0, 0.1855]}, "method": {"name": "r²SCAN supercell at one k-point, searched from several starting structures in PBEsol, relaxed in VASP, given its energies by single points in our DFT code, corrected for its size, and set against HSE06's band edges, with VASP's changes of energy in a larger supercell of 160 atoms", "program": "VASP 6.6.1 for the supercells' structures, with our DFT code for their energies, our DFT code for the band edges and the permittivity, and pydefect 0.10.1 for the correction", "known_error": "This sort of defect wasn't checked systematically, but donors' levels deeper than 0.1 eV were 0.4 eV from measured ones on average, and anion vacancies' 0.6 eV; formation energies were 0.5 eV off for Schottky and Frenkel pairs, nearly all in halides, and a like calculation of neutral oxygen vacancies was 0.8 eV off; those tests had no larger supercell. All those tests but the oxygen vacancies' had VASP's energies for the supercells, and not our DFT code's. The cells weren't relaxed again in our DFT code, which would usually change the energies only slightly. A capture's relaxation and emission peak are more sensitive to that."}, "notes": ["Spin–orbit coupling is left out, and could move a level in the 6p shell of Pb by half an eV or more, though hardly one in its 6s shell.", "The remaining notes are on the crystal's structure and ground state.", "The gap in r²SCAN is typically 20 to 30% too narrow, by our tests."], "caution": "Some of these results are doubtful; see the notes after them.", "values": {"host_band_gap_eV": 4.18, "stable_charges": [1, 0, -1], "transition_levels": [{"charges": "+1/0", "above_valence_band_eV": 3.33, "below_conduction_band_eV": 0.85}, {"charges": "0/-1", "above_valence_band_eV": 3.38, "below_conduction_band_eV": 0.8}], "formation_energy_with_fermi_level_at_valence_band_top_eV": {"+1": -1.08, "0": 2.25, "-1": 5.63}, "formation_energy_with_fermi_level_in_mid_gap_eV": null, "growth_for_these_energies": {"favours_the_defect": "most", "chemical_potentials_from_elements_at_0_K_eV": {"Pb": -1.4, "Ga": -3.57}, "in_equilibrium_with": ["O₂ gas at 1000 K and 1 bar", "solid PbO from the Materials Project"]}, "unpaired_electrons": {"+1": 0, "0": 1, "-1": 0}, "capture_of_a_carrier": {"charge_before": 0, "captures": "hole", "zero_phonon_line_eV": 3.33, "relaxation_energy_eV": 1.18, "mean_phonon_energy_meV": 61, "huang_rhys_factor": null, "classical_barrier_to_nonradiative_capture_eV": null, "emission_peak_if_radiative_eV": 2.16, "emission_width_at_300_K_eV": 0.69}}, "structure": {"cell": {"a": 12.255, "b": 3.039, "c": 5.808, "beta": 103.81}, "sites": [["Ga", "4i", 0.0905, 0, 0.2948], ["Ga", "4i", 0.3413, 0, 0.1855], ["O", "4i", 0.1642, 0, 0.6092], ["O", "4i", 0.1733, 0, 0.0635], ["O", "4i", 0.4963, 0, 0.7562]], "relaxed_in": "r²SCAN", "starting_structure": "a measured one from the Crystallography Open Database"}, "ground_state": {"method": "r²SCAN", "program": "our DFT code", "energy_above_hull_meV_per_atom": 0, "magnetic_order": "none"}, "notes_on_the_results": {"notes": ["Charges from +1 to −1 were calculated, in a supercell of 80 atoms whose images lie 9.5 Å apart. There, at one mean-value k-point, away from Γ, VASP relaxed 30 defect structures with PBEsol, and then, with r²SCAN, the best at each charge that the defect held. A relaxation stops, often at its first step in the second functional, once it is predicted to gain under 4 meV more in the first or 8 meV in the second, and that gain is counted. One that runs out of steps may have up to 50 meV left. The size correction (after Kumagai and Oba) uses a static permittivity of 10.0 to 12.4 by axis. Each of two sites of Ga had its own search through the charges. The numbers here are for the site Ga2, on which the defect costs least in r²SCAN, to within 0.05 eV, at a charge of 0.", "Aligned by the mean electrostatic potential, HSE06's valence-band top lies 0.85 eV below r²SCAN's, and its conduction-band bottom 0.33 eV above r²SCAN's, whose gap is 3.00 eV with the supercell's settings. Unless it is said below, a deep level stays put while those edges move, so its depth changes by that edge's shift.", "The formation energies and levels are from single points in our DFT code with r²SCAN, at the same k-point, on the structures that VASP relaxed: the perfect cell's and the defect's at charges of +1, 0 and −1. The elements' energies are our DFT code's too, as the chemical potentials are. The structures, the spins, the orbitals that decide which states count, the changes in the larger supercell and the relaxation that follows a capture are VASP's. So are r²SCAN's own gap and band edges above, and the energy by which the perfect crystal traps a carrier, which therefore compares only roughly with the energies here. Any other structure's energy is VASP's, plus the two codes' difference at the nearest of those charges.", "With r²SCAN, VASP also relaxed the states that are stable or nearly so in a larger supercell, of 160 atoms whose images lie 12.2 Å apart, and corrected them likewise. That changed their energies by 0.00 eV at +1, −0.03 eV at 0 and −0.07 eV at −1. The results include those changes, while the structures, the relaxation that follows a capture and any other state's energy are the first cell's. Counting from the valence-band top, the first cell alone gave (+1/0) at 3.36 eV; (0/−1) at 3.42 eV.", "At a charge of +1, it has 6 O at 2.09 to 2.20 Å, where Ga had 6 O at 1.94 to 2.08 Å. At a charge of 0, with one unpaired electron and 58% of the atoms' spin on one Pb and two O, it has 6 O at 2.20 to 2.35 Å, where Ga had 6 O at 1.94 to 2.08 Å. At a charge of −1, it has 6 O at 2.29 to 2.46 Å, where Ga had 6 O at 1.94 to 2.08 Å, and lies 0.3 Å off the site.", "At a charge of 0 the defect can capture a hole from the valence-band top, which frees 3.33 eV. The atoms then move, by 2.5 amu^½ Å in mass-weighted distance, and give 1.18 eV to phonons, so the emission peaks at 2.16 eV. Of that relaxation, 0.35 eV is the correction for the cell's size, mostly for the ions' polarisation beyond it. The motion and its forces are only those within the cell. By the forces that set off that motion, the phonons' mean energy is 61 meV. That makes the band 0.63 eV wide at half its height in the cold, and 0.69 eV at 300 K. The classical barrier to capture and the Huang–Rhys factor are too sensitive to the small forces that were left on the initial structure to be given. Any error in HSE06's gap passes into these energies. Stiff modes rule the phonons' mean energy, so a Huang–Rhys factor made from it would be a lower bound. The hole is taken from its band's edge, though by this method it first traps itself in this crystal, by 0.67 eV, which would lower the zero-phonon line by as much. In our tests in GaN, this method's emission peaks were 0.15 to 0.9 eV too low.", "The levels on the other site are only for information, and are from r²SCAN's energies in the first supercell, counted from HSE06's valence-band top. On Ga1 it costs 0.56 eV more in mid-gap, and has (+1/0) at 2.99 eV; (0/−1) at 3.52 eV.", "O₂ is taken as no richer than at 1000 K and 1 bar, and all else is at 0 K. With the Fermi level less than 1.08 eV above the valence-band top its energy is below zero, so it would form until it had pushed the Fermi level back.", "The charge 0 is stable by only 0.02 eV, which is within this method's error, so it may not be stable at all. Only the nearest neighbours are listed, so longer bonds may be left out. An element's sites are numbered in the order in which the structure lists them. HSE06 often makes so wide a gap too narrow, by a few tenths of an eV or, in the widest, by over 2 eV, so levels may lie further from one edge or both than is given, and one just inside the true gap may be missed. The edges' error also passes into the formation energies of charged states, and of those with a shallow or localised carrier.", "The functionals r²SCAN, HSE06 and DD-RSH-CAM agree that this defect can turn positive (a donor level) or negative (an acceptor level), but not on its charges: in r²SCAN it is stable at a charge of +1, 0 and −1; in HSE06 and DD-RSH-CAM at +1 and −1. A level counts here however deep it is, and needn't dope the crystal. Further charges may be stable in HSE06 and DD-RSH-CAM. The one level that can be compared is (+1/−1): HSE06 and DD-RSH-CAM put it 81% and 79% of the way up their gaps, and differ by 2% of the gap. These results aren't independent: each hybrid starts from r²SCAN's structures and spins and tries no other charge, and r²SCAN takes HSE06's band edges. The programs differ too, since r²SCAN's energies are our DFT code's and a hybrid's are VASP's, which can account for part of any disagreement. In r²SCAN, the two programs put this defect's levels up to 0.03 eV apart, or 0.6% of the gap.", "This study doesn't settle the formation energy in mid-gap, so no value is given for it."]}, "run_times": {"this_property": ["Our DFT code, r²SCAN single point, 5 runs: from 12 s (80 atoms, 1 k-point, charged cell) to 2.1 min (80 atoms, 1 k-point, spin-polarised) on 4 vCPUs (Intel Xeon), summing to 4.0 min.", "Our DFT code, HSE06 single point with band energies (10 atoms, 72 k-points, bands at 5 k-points): 32 s on 16 vCPUs (Intel Xeon).", "Our DFT code, r²SCAN single point with band energies (10 atoms, 200 k-points, bands at 4 k-points): 5 s on 4 vCPUs (Intel Xeon).", "Our DFT code, r²SCAN DFPT Γ-point phonons, permittivity and Born charges with their ground state (10 atoms, 96 k-points, further k-points of its own for the field's response): 20 s on 16 vCPUs (Intel Xeon).", "pydefect, finite-size charge corrections, 32 runs: 2 to 4 s each on 4 vCPUs (AMD EPYC), summing to 85 s.", "Its runs, timed or not, include those on the perfect crystal, and any on an element, but not those behind its hull of competing phases."]}}